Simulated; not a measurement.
{"formula": "Sr2Pd4InSb3", "space_group": "P-4m2", "property": "electric field gradients and quadrupole couplings", "method": {"name": "r²SCAN", "program": "our DFT code", "known_error": "In our tests on 74 crystals, 83 quadrupole couplings of various elements lay typically 10% from the measured ones, and within 25% four times in five, though small ones can be far off."}, "notes": ["The gradients are for atoms at rest. Vzz is the tensor's principal value of largest size. A coupling is the size of eQVzz/h, for the isotope's tabulated quadrupole moment Q (Stone, IAEA, INDC(NDS)-0833, 2021). A site's number counts its element's sites in the structure's order.", "Spin–orbit coupling is left out, which can move the gradients at and beside In and Sb. In our tests it moved some heavy elements' by next to nothing, and Bi's in Bi₂Se₃ by over half."], "caution": "Some of these results are doubtful; see the notes after them.", "structure": {"cell": {"a": 4.606, "c": 10.932}, "sites": [["Sr", "2g", 0, 0.5, 0.2407], ["Pd", "1a", 0, 0, 0], ["Pd", "1b", 0.5, 0.5, 0], ["Pd", "2g", 0, 0.5, 0.6317], ["In", "1c", 0.5, 0.5, 0.5], ["Sb", "1d", 0, 0, 0.5], ["Sb", "2g", 0, 0.5, 0.873]], "relaxed_in": "r²SCAN", "starting_structure": "a calculated one from the Alexandria database"}, "values": {"sites": {"Sr": {"Vzz_1e21_V_per_m2": 1.5, "asymmetry": 0.92, "isotope": "87Sr", "quadrupole_coupling_size_MHz": 11.0, "highest_NQR_line_MHz": 1.71}, "Pd1": {"Vzz_1e21_V_per_m2": 1.55, "asymmetry": 0.0, "isotope": "105Pd", "quadrupole_coupling_size_MHz": 24.7, "highest_NQR_line_MHz": 7.4}, "Pd2": {"Vzz_1e21_V_per_m2": 1.56, "asymmetry": 0.0, "isotope": "105Pd", "quadrupole_coupling_size_MHz": 24.9, "highest_NQR_line_MHz": 7.46}, "Pd3": {"Vzz_1e21_V_per_m2": 4.58, "asymmetry": 0.27, "isotope": "105Pd", "quadrupole_coupling_size_MHz": 73.1, "highest_NQR_line_MHz": 21.6}, "In": {"Vzz_1e21_V_per_m2": -7.65, "asymmetry": 0.0, "isotope": "115In", "quadrupole_coupling_size_MHz": 143, "highest_NQR_line_MHz": 23.8}, "Sb1": {"Vzz_1e21_V_per_m2": -12.8, "asymmetry": 0.0, "Vzz_axis": "along c", "isotope": "121Sb", "quadrupole_coupling_size_MHz": 169, "highest_NQR_line_MHz": 50.6}, "Sb2": {"Vzz_1e21_V_per_m2": 3.32, "asymmetry": 0.45, "Vzz_axis": "along c (towards a neighbouring Pd)", "isotope": "121Sb", "quadrupole_coupling_size_MHz": 43.6, "highest_NQR_line_MHz": 12.6}}}, "ground_state": {"method": "r²SCAN", "program": "our DFT code", "energy_above_hull_meV_per_atom": 5, "magnetic_order": "none"}, "notes_on_the_results": {"notes": ["At Sb2, a coarser mesh of k-points changes the gradient by 8%.", "By Löwdin's projections, Sb1's p orbital along the axis of Vzz holds 1.25 electrons, and the two across it 1.08 each on average; Sb2's p orbital along the axis of Vzz holds 1.14 electrons, and the two across it 1.20 each on average. These counts move charge from anions to cations, so they compare only between sites with like neighbours, and to about 0.03 electron. In our tests an imbalance of under 0.2 electron followed the gradient poorly.", "The gradient at Pd1, Pd2 and Pd3 is what is left of large parts that cancel. In our repeats of gradients over 0.3 × 10²¹ V/m² that passed our other checks, our DFT code's and VASP's sizes differed by over a quarter at 3 of 36 sites of Pd and 12 of 55 of Pt.", "At Sr, Pd1, Pd2, Pd3 and In, a coarser mesh of k-points may change the gradient by up to a quarter, or by 0.04 × 10²¹ V/m² where it is small.", "Where the asymmetry is near 1, Vzz's sign and axis say little."]}, "run_times": {"this_property": ["Our DFT code, r²SCAN single point with electric field gradients (10 atoms, 1,620 k-points): 29 s on 16 vCPUs (AMD EPYC).", "Our DFT code, r²SCAN single point with electric field gradients (10 atoms, 784 k-points): 54 s on 4 vCPUs (AMD EPYC).", "Our DFT code, r²SCAN single point (10 atoms, 384 k-points): 48 s on 4 vCPUs (AMD EPYC).", "Together these used 15 vCPU-minutes."]}}